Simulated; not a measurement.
{"formula": "Na3CoO3", "space_group": "P-1", "property": "surface energy and band edges", "of": {"face": "(0 0 1)", "termination": "Na, with O at 0.41 Å beneath it as cut"}, "method": {"name": "r²SCAN+U (U = 2.3 eV on Co) on a slab", "program": "dft", "known_error": "Magnets with a gap are untested, and on ten faces of other crystals ionisation energies were on average 0.8 eV too low in r²SCAN and 0.4 eV off in HSE06, and up to 1.7 and 1.1 too low. No slab in those tests had a U."}, "notes": ["The slab was started in the crystal's magnetic order, and no other was tried at the face.", "The band edges are the crystal's own, and leave out the face's states in the gap.", "The moments are sizes, for each element's outermost atoms, however deep those lie. Each is within a sphere whose radius is about 0.4 of its atom's shortest bond, so a change in that bond at the face changes the value by that alone.", "The cut breaks 18.0 Na–O (2.28 to 2.47 Å) and 6.0 Co–O (1.98 Å) bonds per nm², for the two new faces together.", "The slab is bare and stoichiometric. A learned potential (PET-OMat) chose its cut and starting positions, from which r²SCAN+U relaxed it, with its middle held. A reconstruction may have been missed.", "The remaining notes are on the crystal's structure and ground state.", "In our tests on oxides, the gap in r²SCAN with a U missed measured ones by 0.5 eV on average, and was about as often too wide as too narrow.", "r²SCAN+U can choose the wrong magnetic order, or give one to a crystal that really has none."], "caution": "Some of these results are doubtful; see the notes after them.", "structure": {"cell": {"a": 5.69, "b": 5.878, "c": 6.325, "alpha": 64.38, "beta": 89.37, "gamma": 85.55}, "sites": [["Na", "2i", 0.0632, 0.245, 0.2561], ["Na", "2i", 0.357, 0.7293, 0.0201], ["Na", "2i", 0.4385, 0.7315, 0.5549], ["Co", "2i", 0.1404, 0.3086, 0.6905], ["O", "2i", 0.1945, 0.5758, 0.374], ["O", "2i", 0.2421, 0.0292, 0.6554], ["O", "2i", 0.2534, 0.4069, 0.8999]], "relaxed_in": "r²SCAN+U (U = 2.3 eV on Co)", "starting_structure": "a measured one from the Crystallography Open Database", "slab": {"atoms": 84, "thickness_A": 17.1, "surface_cell": {"a": 5.69, "b": 11.76, "gamma": 94.5}}}, "values": {"surface_energy_J_per_m2": 0.74, "ionisation_energy_eV": 4.57, "electron_affinity_eV": 2.36, "gap_at_face_eV": 2.04, "filled_surface_states_above_valence_top_eV": 0.17, "tensile_surface_stress_averaged_over_directions_N_per_m": 0.7, "outer_atoms_move_out_from_slab_middle_A": {"Na": -0.04}, "moment_within_spheres_of_topmost_atoms_μB": {"Co": 2.69}, "their_moment_within_spheres_in_the_crystal_μB": {"Co": 2.75}}, "ground_state": {"method": "r²SCAN+U", "program": "dft", "energy_above_hull_meV_per_atom": 0, "magnetic_order": "antiferromagnetic"}, "notes_on_the_results": {"notes": ["A calculation of the band edges in HSE06 failed.", "In the slab's middle, the orbitals that have a U started from the crystal's own filling. Near its faces they went on from a thinner slab's, which had started from that too. The free atoms were slightly shaken. Some or all of the outer Co ions ended in another filling than the crystal's. The outer ions' other fillings weren't searched, and one may lie lower.", "Another cut of this face gives 0.71 J/m².", "The remaining notes are on the crystal's structure and ground state.", "Learned potentials relaxed some other structures of this formula and put them higher, and DFT didn't calculate them, so one may still be lower."]}, "run_times": {"this_property": ["The learned potential PET-OMat, first guess at the structure, which DFT may not use (28 atoms): 16 s on 4 vCPUs (AMD EPYC).", "The learned potential PET-OMat, screening and relaxations of candidate slabs, 6 runs: from 8 s (at most 96 atoms) to 12 min (at most 200 atoms, 7 faces) on 16 vCPUs (AMD EPYC), summing to 29 min.", "r²SCAN+U relaxation in a fixed cell, 12 runs (spin-polarised): from 42 s (28 atoms, 40 k-points, 5 steps) to 8.8 min (168 atoms, 4 k-points, cell with vacuum, 5 steps) on 16 vCPUs (AMD EPYC), summing to 25 min.", "r²SCAN+U relaxation in a fixed cell (252 atoms, 4 k-points, spin-polarised, cell with vacuum, 6 steps): 10 min on 32 vCPUs (AMD EPYC).", "r²SCAN+U single point, 18 runs (spin-polarised): from 11 s (28 atoms, 40 k-points) to 8.6 min (252 atoms, 4 k-points, cell with vacuum) on 16 vCPUs (AMD EPYC), summing to 24 min.", "r²SCAN+U single point with band energies, 6 runs (spin-polarised): from 9 s (28 atoms, 24 k-points, bands at 1 k-point) to 29 min (252 atoms, 4 k-points, bands at 14 k-points, cell with vacuum) on 16 vCPUs (AMD EPYC), summing to 44 min.", "HSE06 single point with band energies (28 atoms, 24 k-points, bands at 2 k-points, spin-polarised): 60 s on 16 vCPUs (AMD EPYC).", "HSE06 single point, 2 runs (56 atoms, 4 k-points, spin-polarised, cell with vacuum): 72 to 76 min each on 16 vCPUs (AMD EPYC).", "HSE06 single point (168 atoms, 1 k-point, spin-polarised, cell with vacuum): 59 min on 32 vCPUs (Intel Xeon).", "HSE06 single point, unfinished, 2 runs (56 atoms, 6 k-points, spin-polarised, cell with vacuum): 5.0 h each on 16 vCPUs (AMD EPYC).", "Together these used 269 vCPU-hours.", "These runs were for 5 cuts of its faces together."]}}